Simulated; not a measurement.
{"formula": "Li2Sc2Au2InAl", "space_group": "P-4m2", "property": "relaxed structure and formation energy", "method": {"name": "r²SCAN", "program": "our DFT code", "known_error": "On alloys and other crystals with few anions or none in our tests, it missed measured formation enthalpies by 0.05 eV per atom and volumes by 1.5% on average. Its competing phases and elements may have used any of our builds. Put on one zero, their energies agreed within 0.13 meV per atom in nine of ten, but about one magnetic run in fifty ended in another state."}, "notes": ["A learned potential took the relaxation's first steps, and DFT finished it. No distortion of lower symmetry was looked for, except any that an order of spins or orbitals brings, so the crystal may be unstable against one.", "The values with spin–orbit coupling rest on a further run, with no atom moved. All the others leave it out. In our tests on six compounds, our DFT code and VASP differed by 0.01 eV per atom on average in the coupling's effect on the formation energy.", "The hull is built from a list of measured and predicted phases of these elements, in the same method. Most of those were relaxed by a learned potential and then loosely by DFT, which in a few left the potential's cell as it was.", "In our tests the cohesive energies of 22 transition metals missed by 0.4 eV per atom on average, and a compound carries its elements' errors in proportion.", "A label such as Sc1 counts that element's sites, in the structure's order.", "Our list of phases has no other structure of this formula, so none was compared.", "In an intermetallic compound, boride, carbide or silicide of a transition metal, the gap in r²SCAN can be too wide as well as too narrow."], "caution": "Some of these results are doubtful; see the notes after them.", "structure": {"cell": {"a": 4.594, "c": 6.514}, "sites": [["Li", "2g", 0, 0.5, 0.2588], ["Sc", "1a", 0, 0, 0], ["Sc", "1c", 0.5, 0.5, 0.5], ["Au", "2g", 0, 0.5, 0.7328], ["In", "1b", 0.5, 0.5, 0], ["Al", "1d", 0, 0, 0.5]], "relaxed_in": "r²SCAN", "before_relaxation": {"source": "a calculated one from the Open Quantum Materials Database", "space_group": "P-4m2", "cell": {"a": 4.614, "c": 6.548}, "sites": [["Li", "2g", 0, 0.5, 0.2575], ["Sc", "1a", 0, 0, 0], ["Sc", "1c", 0.5, 0.5, 0.5], ["Au", "2g", 0, 0.5, 0.7336], ["In", "1b", 0.5, 0.5, 0], ["Al", "1d", 0, 0, 0.5]]}}, "values": {"formation_energy_eV_per_atom": -0.697, "energy_above_hull_meV_per_atom": 0, "cohesive_energy_eV_per_atom": 3.7, "band_gap_eV": 0.37, "gap_is_direct": false, "least_direct_gap_eV": 0.61, "density_g_per_cm3": 7.72, "volume_Å3_per_atom": 17.19, "magnetic_order": "none", "formation_energy_with_spin_orbit_eV_per_atom": -0.723, "band_gap_with_spin_orbit_eV": 0.39, "least_direct_gap_with_spin_orbit_eV": 0.51, "dimensions_of_bonding": 3, "is_polar": false, "nearest_neighbours_Å": {"Au–Al": 2.75, "Sc–Au": 2.75, "Li–Sc": 2.78, "Li–In": 2.85}, "neighbours": {"Li": "4 Sc (2 at 2.78 and 2 at 2.85 Å), 2 Al at 2.78 Å, 2 In at 2.85 Å and 5 Au (1 at 3.09 and 4 at 3.25 Å)", "Sc1": "4 Li at 2.85 Å, 4 Au at 2.88 Å, 4 In at 3.25 Å and 2 Al at 3.26 Å", "Sc2": "4 Au at 2.75 Å, 4 Li at 2.78 Å, 4 Al at 3.25 Å and 2 In at 3.26 Å", "Au": "4 Sc (2 at 2.75 and 2 at 2.88 Å), 2 Al at 2.75 Å, 2 In at 2.88 Å and 5 Li (1 at 3.09 and 4 at 3.25 Å)", "In": "4 Li at 2.85 Å, 4 Au at 2.88 Å and 6 Sc (4 at 3.25 and 2 at 3.26 Å)", "Al": "4 Au at 2.75 Å, 4 Li at 2.78 Å and 6 Sc (4 at 3.25 and 2 at 3.26 Å)"}, "lowest_mixture_of_other_formulas": [{"formula": "LiScAuAl", "space_group": "F-43m", "share_of_atoms": 0.5, "formation_energy_eV_per_atom": -0.702, "structure_is_from": "Alexandria"}, {"formula": "LiScAuIn", "space_group": "F-43m", "share_of_atoms": 0.5, "formation_energy_eV_per_atom": -0.689, "structure_is_from": "Alexandria"}], "energy_above_that_mixture_meV_per_atom": -1}, "notes_on_the_results": {"notes": ["With a gap as narrow as this crystal's, r²SCAN can put the wrong valley lowest, as it does in Ge.", "The formation energy is relative to bcc Li, hcp Sc (ferromagnetic in r²SCAN, unlike the real metal; the moments lower that metal by about 40 meV per Sc atom), fcc Au, tetragonal In and fcc Al.", "No moments survive from a start with parallel spins.", "The band gap is indirect, from a point near k = (0.29, 0, 0) to Γ. The least direct gap lies at Γ. Here k is in the reciprocal axes of the conventional cell."]}, "run_times": {"relaxation_and_ground_state": ["The learned potential PET-MAD, first guess at the structure, which DFT may not use (8 atoms): 11 s on 4 vCPUs (Intel Xeon).", "Our DFT code, r²SCAN single point, 3 runs (8 atoms): from 11 s (96 k-points) to 19 s (64 k-points, spin-polarised) on 4 vCPUs (Intel Xeon), summing to 47 s.", "Our DFT code, r²SCAN relaxation (8 atoms, 150 k-points, 4 steps): 20 s on 4 vCPUs (Intel Xeon).", "Our DFT code, r²SCAN single point with band energies, 2 runs (8 atoms, 150 k-points): 19 s (bands at 37 k-points) and 22 s (bands at 109 k-points) on 4 vCPUs (Intel Xeon).", "Our DFT code, r²SCAN+SOC single point with band energies (8 atoms, 96 k-points, bands at 12 k-points): 24 s on 4 vCPUs (Intel Xeon).", "Together these used 9.5 vCPU-minutes."]}}